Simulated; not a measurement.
{"formula": "La4SiAs2Se", "space_group": "P2/m", "property": "vacancy", "of": {"defect": "Si vacancy", "charge": 0}, "method": {"name": "r²SCAN+rVV10 supercell, relaxed in a fixed cell", "program": "dft", "known_error": "In 25 pure metals the vacancy's energy was 0.3 eV from the measured one on average and up to 1.1 eV off; no alloy or metallic compound was checked, and of magnetic compounds only two oxides, whose O vacancies were 0.3 and 0.9 eV too high."}, "notes": ["It is in a supercell of 48 atoms that repeats every 11.5 Å.", "Its cell was run without spin, so no moment was looked for. The defect shifts the Fermi level of so small a cell, so the energy can lie 0.5 eV above a lone defect's.", "In the compound the chemical potential of Si is at most its element's, and wherever it is lower, the vacancy costs less by as much."], "structure": {"cell": {"a": 7.561, "b": 4.352, "c": 7.564, "beta": 109.29}, "sites": [["La", "2m", 0.2546, 0, 0.7575], ["La", "2n", 0.2514, 0.5, 0.2478], ["Si", "1a", 0, 0, 0], ["As", "1e", 0.5, 0.5, 0], ["As", "1g", 0.5, 0, 0.5], ["Se", "1f", 0, 0.5, 0.5]], "relaxed_in": "r²SCAN+rVV10", "starting_structure": "a calculated one from the Alexandria database"}, "values": {"formation_energy_with_its_atom_put_in_its_element_eV": 1.41, "the_same_with_no_atom_moved_eV": 1.63, "element_as": "Si (space group Fd-3m)", "change_of_net_moment_muB": null}, "ground_state": {"method": "r²SCAN+rVV10", "program": "dft", "energy_above_hull_meV_per_atom": 42, "magnetic_order": "none"}, "notes_on_the_results": {"notes": ["Relaxing moves the nearest atoms: 6 La by 0.10 Å outwards on average.", "A learned potential (PET-OMat) gave DFT its first guess, and found no other low minimum by pushing the atoms around this vacancy."]}, "run_times": {"this_property": ["The learned potential PET-OMat, relaxations of a supercell with a vacancy (47 atoms, 1 defect position): 26 s on 16 vCPUs (AMD EPYC).", "r²SCAN+rVV10 relaxation in a fixed cell, 2 runs (18 k-points): 84 s (48 atoms, 4 steps) and 1.8 min (47 atoms, 5 steps) on 16 vCPUs (Intel Xeon).", "r²SCAN+rVV10 single point, 3 runs: from 23 s (47 atoms, 18 k-points) to 4.8 min (47 atoms, 120 k-points) on 16 vCPUs, summing to 6.0 min.", "r²SCAN+rVV10 single point (8 atoms, 108 k-points): 19 s on 4 vCPUs (Intel Xeon).", "Together these used 2.6 vCPU-hours.", "Its runs, timed or not, include those on the perfect crystal, but not any shared ones behind its element's energy."]}}